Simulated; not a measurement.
{"series": "A free film of monoclinic (P2₁/c) ZrO2 with (001) faces, 2 layers of cations thick, bare", "what_changes": "the strain", "about": "These values are gathered from the members' own records, and the series may have further members that aren't given here. A pair of members is compared in the methods that have both. The methods disagree on it if two put it in opposite orders, each by more than any stated margin, and it's otherwise too close to tell if one is within that margin. Signs are counted likewise. A percentage is null where the mean size is within the margin. Agreement between methods doesn't show that they're right.", "quantities": [{"quantity": "the film's energy over the compound's usual crystal, in meV per cation", "methods_and_checks": ["Single points, in VASP unless another code is named, on r²SCAN+rVV10 structures that the learned potential PET-MAD searched, at 0 K with static nuclei. One-shot HSE06 is HSE06's energy and levels on r²SCAN+rVV10's orbitals, without self-consistency. r²SCAN+rVV10's bare surface energies, as means over Wulff shapes, against 17 measured on oxides, nearly all by calorimetry on powders: 28% off on average (our mark is 25%), and 7 are too large in size; the changes between them are 79% off (mark 50%), and 37 of 49 go the right way. This missed our marks. The measurements disagree too: monoclinic ZrO2 has 3.45 J/m² by its heat of solution (Radha et al., 2009), and 1.93 by that of adsorbing water (Drazin and Castro, 2015). r²SCAN+rVV10's shifts of the outer atoms, against 18 from diffraction on TiO2, Al2O3, MgO and ZnO: 64% off on average (our mark is 40%), and 12 are too large in size; 16 of 18 have the right sign. This missed our marks. A search with twice the effort, from another seed, found a lower form, by over 0.02 J/m², in 0 of 40 bare films that keep their phase. The largest gain was 0.00 J/m², or 0% of their mean surface energy. The records give the forms so found, but a film with no such start may have missed as much."], "members": [{"member": "at its crystal's own lattice", "note": "A film that we count as having left this phase is 0.43 J/m² lower in r²SCAN+rVV10. Any faces with which it leaves its phase are passed over, so its faces needn't be those that it has at other thicknesses.", "r²SCAN+rVV10": 1693.7, "r²SCAN": 1514.0, "PBEsol": 1446.8, "LDA": 1667.5, "one-shot HSE06": 1422.1, "HSE06": 1421.9}, {"member": "with its lattice free", "note": "It has left its phase, as it was cut.", "r²SCAN+rVV10": 848.5, "r²SCAN": 678.9, "PBEsol": 633.4, "LDA": 823.9, "one-shot HSE06": 562.7, "HSE06": 565.5}], "agreement": {"margin": 8.0, "all methods": {"on_each_member's_sign": {"agree": 2, "disagree": 0}, "on_each_pair's_order": {"agree": 1, "disagree": 0}}, "r²SCAN against r²SCAN+rVV10": {"on_each_member's_sign": {"agree": 2, "disagree": 0}, "on_each_pair's_order": {"agree": 1, "disagree": 0}, "mean_difference": -175.0, "mean_absolute_difference_as_percent_of_the_mean_size": 13.7, "mean_absolute_difference_in_changes_between_members_as_percent_of_their_mean_size": 1.2}, "PBEsol against r²SCAN+rVV10": {"on_each_member's_sign": {"agree": 2, "disagree": 0}, "on_each_pair's_order": {"agree": 1, "disagree": 0}, "mean_difference": -231.0, "mean_absolute_difference_as_percent_of_the_mean_size": 18.2, "mean_absolute_difference_in_changes_between_members_as_percent_of_their_mean_size": 3.8}, "LDA against r²SCAN+rVV10": {"on_each_member's_sign": {"agree": 2, "disagree": 0}, "on_each_pair's_order": {"agree": 1, "disagree": 0}, "mean_difference": -25.4, "mean_absolute_difference_as_percent_of_the_mean_size": 2.0, "mean_absolute_difference_in_changes_between_members_as_percent_of_their_mean_size": 0.2}, "one-shot HSE06 against r²SCAN+rVV10": {"on_each_member's_sign": {"agree": 2, "disagree": 0}, "on_each_pair's_order": {"agree": 1, "disagree": 0}, "mean_difference": -279.0, "mean_absolute_difference_as_percent_of_the_mean_size": 21.9, "mean_absolute_difference_in_changes_between_members_as_percent_of_their_mean_size": 1.7}, "HSE06 against r²SCAN+rVV10": {"on_each_member's_sign": {"agree": 2, "disagree": 0}, "on_each_pair's_order": {"agree": 1, "disagree": 0}, "mean_difference": -277.0, "mean_absolute_difference_as_percent_of_the_mean_size": 21.8, "mean_absolute_difference_in_changes_between_members_as_percent_of_their_mean_size": 1.3}}}, {"quantity": "the film's gap, in eV", "methods_and_checks": ["Single points, in VASP unless another code is named, on r²SCAN+rVV10 structures that the learned potential PET-MAD searched, at 0 K with static nuclei. One-shot HSE06 is HSE06's energy and levels on r²SCAN+rVV10's orbitals, without self-consistency. The crystals' ionisation energies in HSE06, one-shot or self-consistent, against 9 from photoemission on oxides and GaN: 7% off on average (our mark is 10%), and 3 are too large in size; the changes between them are 71% off (mark 50%), and 24 of 27 go the right way. This missed our marks. A search with twice the effort, from another seed, found a lower form, by over 0.02 J/m², in 0 of 40 bare films that keep their phase. The largest gain was 0.00 J/m², or 0% of their mean surface energy. The records give the forms so found, but a film with no such start may have missed as much. One-shot gaps are wider than self-consistent ones by 10% in TiO2, 32% in CeO2, and within 5% of them in our other compounds that had both."], "members": [{"member": "at its crystal's own lattice", "note": "A film that we count as having left this phase is 0.43 J/m² lower in r²SCAN+rVV10. Any faces with which it leaves its phase are passed over, so its faces needn't be those that it has at other thicknesses.", "r²SCAN+rVV10": 3.82, "one-shot HSE06": 5.01, "HSE06": 4.88}, {"member": "with its lattice free", "note": "It has left its phase, as it was cut.", "r²SCAN+rVV10": 5.08, "one-shot HSE06": 6.33, "HSE06": 6.22}], "agreement": {"margin": 0.05, "all methods": {"on_each_member's_sign": {"agree": 2, "disagree": 0}, "on_each_pair's_order": {"agree": 1, "disagree": 0}}, "one-shot HSE06 against r²SCAN+rVV10": {"on_each_member's_sign": {"agree": 2, "disagree": 0}, "on_each_pair's_order": {"agree": 1, "disagree": 0}, "mean_difference": 1.22, "mean_absolute_difference_as_percent_of_the_mean_size": 27.4, "mean_absolute_difference_in_changes_between_members_as_percent_of_their_mean_size": 4.8}, "HSE06 against r²SCAN+rVV10": {"on_each_member's_sign": {"agree": 2, "disagree": 0}, "on_each_pair's_order": {"agree": 1, "disagree": 0}, "mean_difference": 1.1, "mean_absolute_difference_as_percent_of_the_mean_size": 24.7, "mean_absolute_difference_in_changes_between_members_as_percent_of_their_mean_size": 6.3}}}]}